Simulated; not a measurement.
{"formula": "C20H24Cl2N8Ru", "space_group": "I4", "property": "Mössbauer parameters", "of": {"nucleus": "99Ru"}, "method": {"name": "r²SCAN+rVV10", "program": "dft", "known_error": "In our tests its isomer shifts missed 11 measured ones by 0.06 mm/s on average, of a range of 1.9."}, "notes": ["The parameters are for atoms at rest. Velocities are for the γ ray of 89.4 keV. The coupling is eQVzz, for the excited level's tabulated quadrupole moment Q of +231 mb (Stone, IAEA, INDC(NDS)-0833, 2021).", "The isomer shift is against Ru metal, from the density at the nucleus by a straight line that is fitted to the measured shifts of 11 sites. Four of those are complex ions, which we calculated in salts of our own choice. We haven't compared this nucleus's calculated couplings with measured ones."], "caution": "The crystal's structure or ground state is in some doubt; see the notes after the results.", "values": {"sites": {"Ru": {"isomer_shift_mm_per_s": -0.52, "quadrupole_coupling_mm_per_s": 0.68, "Vzz_1e21_V_per_m2": 8.71, "asymmetry": 0, "Vzz_axis": "along c"}}}, "structure": {"cell": {"a": 11.427, "c": 8.367}, "sites": [["Ru", "2a", 0, 0, -0.0042], ["C", "8c", 0.0089, 0.2923, 0.5192], ["C", "8c", 0.0378, 0.2468, 0.097], ["C", "8c", 0.1148, 0.6677, 0.513], ["C", "8c", 0.1681, 0.1923, 0.9034], ["C", "8c", 0.1974, 0.7168, 0.4098], ["N", "8c", 0.0764, 0.1626, -0.0031], ["N", "8c", 0.0785, 0.3543, 0.1086], ["H", "8c", 0.0164, 0.1986, 0.4962], ["H", "8c", 0.0328, 0.7787, 0.1758], ["H", "8c", 0.0582, 0.3393, 0.427], ["H", "8c", 0.0476, 0.3143, 0.6344], ["H", "8c", 0.125, 0.8002, 0.8231], ["H", "8c", 0.1761, 0.7924, 0.337], ["Cl", "2a", 0, 0, 0.2833], ["Cl", "2a", 0, 0, 0.7123]], "relaxed_in": "r²SCAN+rVV10", "starting_structure": "a measured one from the Crystallography Open Database"}, "ground_state": {"method": "r²SCAN+rVV10", "program": "dft", "energy_above_hull_meV_per_atom": 194, "magnetic_order": "none"}, "notes_on_the_results": {"notes": ["By Löwdin's projections, Ru's d orbitals hold 6.91 electrons, and dxy + dx²−y² − (dxz + dyz)/2 − dz² is −0.11, with z along the axis of Vzz. These counts move charge from anions to cations, so they compare only between sites with like neighbours, and to about 0.03 electron. A positive imbalance makes Vzz more positive, but uneven p orbitals, which aren't counted, often outweigh it.", "The remaining notes are on the crystal's structure and ground state.", "Its volume ends 7% smaller and its cell's c ends 9% shorter than in the measured structure from which it began. The calculation leaves out thermal and zero-point expansion.", "In our tests on crystals of molecules, so narrow a gap in r²SCAN+rVV10 was typically 25 to 40% narrower than HSE06's."]}, "run_times": {"this_property": ["r²SCAN+rVV10 single point with electric field gradients (55 atoms, 96 k-points): 32 s on 16 vCPUs (AMD EPYC).", "r²SCAN+rVV10 single point (55 atoms, 96 k-points): 40 s on 16 vCPUs (Intel Xeon).", "Together these used 19 vCPU-minutes."]}}